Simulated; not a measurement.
{"formula": "Pd6GaAl5", "space_group": "Immm", "property": "relaxed structure and formation energy", "method": {"name": "r²SCAN", "program": "dft", "known_error": "On alloys and other crystals with few anions or none in our tests, it missed measured formation enthalpies by 0.05 eV per atom and volumes by 1.5% on average. Its competing phases and elements may have used any of our builds. Put on one zero, their energies agreed within 0.13 meV per atom in nine of ten, but about one magnetic run in fifty ended in another state."}, "notes": ["A learned potential took the relaxation's first steps, and DFT finished it. No distortion of lower symmetry was looked for, except any that an order of spins or orbitals brings, so the crystal may be unstable against one.", "The hull is built from a list of measured and predicted phases of these elements, in the same method. Most of those were relaxed by a learned potential and then loosely by DFT, which in a few left the potential's cell as it was.", "In our tests the cohesive energies of 22 transition metals missed by 0.4 eV per atom on average, and a compound carries its elements' errors in proportion.", "The states at the Fermi level are averaged over about 0.1 eV.", "A label such as Pd1 counts that element's sites, in the structure's order.", "The formation energy is relative to fcc Pd (ferromagnetic in r²SCAN, unlike the real metal; the moments lower that metal by about 10 meV per Pd atom), α-Ga and fcc Al.", "Our list of phases has no other structure of this formula, so none was compared."], "values": {"formation_energy_eV_per_atom": -0.836, "energy_above_hull_meV_per_atom": 45, "cohesive_energy_eV_per_atom": 4.62, "band_gap_eV": 0.0, "states_at_fermi_level_per_eV_per_atom": 0.3, "unenhanced_sommerfeld_coefficient_mJ_per_K2_per_mol_of_atoms": 0.71, "density_g_per_cm3": 8.19, "volume_Å3_per_atom": 14.24, "magnetic_order": "none", "dimensions_of_bonding": 3, "is_polar": false, "nearest_neighbours_Å": {"Pd–Al": 2.62, "Pd–Ga": 2.65}, "neighbours": {"Pd1": "6 Al (2 at 2.63, 2 at 2.64 and 2 at 2.66 Å), 2 Ga at 2.65 Å and 6 Pd (1 at 3.04, 4 at 3.06 and 1 at 3.09 Å)", "Pd2": "7 Al (1 at 2.62, 3 at 2.64 and 3 at 2.65 Å), 1 Ga at 2.66 Å and 6 Pd (2 at 3.03, 3 at 3.06 and 1 at 3.07 Å)", "Ga": "8 Pd (4 at 2.65 and 4 at 2.66 Å) and 6 Al (4 at 3.06 and 2 at 3.07 Å)", "Al1": "8 Pd (4 at 2.64 and 4 at 2.65 Å), 4 Al at 3.04 Å and 2 Ga at 3.07 Å", "Al2": "8 Pd (2 at 2.62, 4 at 2.65 and 2 at 2.66 Å), 4 Al (2 at 3.04 and 2 at 3.07 Å) and 2 Ga at 3.06 Å", "Al3": "8 Pd (2 at 2.63 and 6 at 2.64 Å) and 6 Al (4 at 3.04 and 2 at 3.07 Å)"}, "lowest_mixture_of_other_formulas": [{"formula": "PdAl", "space_group": "P2_13", "share_of_atoms": 0.833, "formation_energy_eV_per_atom": -0.926, "structure_is_from": "the Materials Project"}, {"formula": "PdGa", "space_group": "P2_13", "share_of_atoms": 0.167, "formation_energy_eV_per_atom": -0.656, "structure_is_from": "the Materials Project"}], "energy_above_that_mixture_meV_per_atom": 45}, "structure": {"cell": {"a": 4.31, "b": 6.131, "c": 12.934}, "sites": [["Pd", "4g", 0, 0.2518, 0], ["Pd", "8l", 0, 0.2492, 0.3324], ["Ga", "2b", 0, 0.5, 0.5], ["Al", "2c", 0.5, 0.5, 0], ["Al", "4i", 0, 0, 0.1677], ["Al", "4j", 0.5, 0, 0.3337]], "relaxed_in": "r²SCAN", "before_relaxation": {"source": "a calculated one from the Alexandria database", "space_group": "Immm", "cell": {"a": 4.366, "b": 6.103, "c": 13.136}, "sites": [["Pd", "4g", 0, 0.2524, 0], ["Pd", "8l", 0, 0.249, 0.332], ["Ga", "2b", 0, 0.5, 0.5], ["Al", "2c", 0.5, 0.5, 0], ["Al", "4i", 0, 0, 0.1677], ["Al", "4j", 0.5, 0, 0.3337]]}}, "notes_on_the_results": {"notes": ["No lower state came from starting with parallel spins."]}, "run_times": {"relaxation_and_ground_state": ["The learned potential PET-MAD, first guess at the structure, which DFT may not use (12 atoms): 13 s on 4 vCPUs (AMD EPYC).", "r²SCAN single point, 4 runs (12 atoms): from 10 s (192 k-points, light settings) to 17 s (192 k-points, spin-polarised, light settings) on 4 vCPUs (AMD EPYC), summing to 56 s.", "r²SCAN single point (12 atoms, 540 k-points): 8 s on 16 vCPUs (AMD EPYC).", "r²SCAN relaxation, 2 runs (12 atoms): 9 s (240 k-points, 6 steps) and 13 s (540 k-points, 4 steps) on 16 vCPUs (AMD EPYC).", "r²SCAN single point with band energies (12 atoms, 243 k-points, bands at 220 k-points): 12 s on 16 vCPUs (AMD EPYC).", "Together these used 16 vCPU-minutes."]}}